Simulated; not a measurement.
{"formula": "MnF3", "space_group": "P-1", "property": "relaxed structure and formation energy", "method": {"name": "r²SCAN+U (U = 1.7 eV on Mn)", "program": "dft", "known_error": "On oxides and halides with a U in our tests, it missed measured formation enthalpies by 0.03 eV per atom and volumes by 1% on average. Its competing phases and elements may have used any of our builds. Put on one zero, their energies agreed within 0.13 meV per atom in nine of ten, but about one magnetic run in fifty ended in another state."}, "notes": ["A learned potential took the relaxation's first steps, and DFT finished it. No distortion of lower symmetry was looked for, except any that an order of spins or orbitals brings, so the crystal may be unstable against one.", "The hull is built from a list of measured and predicted phases of these elements, in the same method. Most of those were relaxed by a learned potential and then loosely by DFT, which in a few left the potential's cell as it was.", "The energies of the metals with a U, and of O₂, F₂ and Cl₂, each have a shift that is fitted to measured formation enthalpies.", "In our tests on fluorides of Cr and Co, the method favoured the metal's higher valence by about 0.2 eV per metal atom, which bears on the energy above the hull.", "A label such as Mn1 counts that element's sites, in the structure's order.", "The formation energy is relative to Mn's fitted energy and F₂'s fitted energy.", "In our tests on five chlorides and bromides, the gap in r²SCAN with a U was up to 1.5 eV too narrow. We have tested no fluoride, whose gap may be several eV too narrow.", "r²SCAN+U can choose the wrong magnetic order, or give one to a crystal that really has none.", "With a U, an order of the d orbitals can distort a crystal far more than it really does."], "caution": "Some of these results are doubtful; see the notes after them.", "values": {"formation_energy_eV_per_atom": -2.772, "energy_above_hull_meV_per_atom": 0, "band_gap_eV": 0.61, "gap_is_direct": true, "least_direct_gap_eV": 0.61, "density_g_per_cm3": 3.58, "volume_Å3_per_atom": 12.99, "magnetic_order": "ferromagnetic", "kind_of_order_is_decided_in_this_method": true, "net_moment_μB_per_formula_unit": 4.0, "dimensions_of_bonding": 3, "is_polar": false, "nearest_neighbours_Å": {"Mn–F": 1.82}, "neighbours": {"Mn1, Mn2, Mn3 and Mn4": "6 F at 1.82 to 2.10 Å [MnF₆ octahedron, uneven bonds]", "F1 and F6": "2 Mn (1 at 1.82 and 1 at 2.10 Å) (150° apart)", "F2, F3, F4 and F5": "2 Mn at 1.84 to 2.03 Å (147 to 149° apart)"}, "shortest_distances_of_other_pairs_Å": {"Mn–Mn": 3.69}, "lowest_mixture_of_other_formulas": [{"formula": "Mn2F7", "space_group": "P2_1", "share_of_atoms": 0.562, "formation_energy_eV_per_atom": -2.565, "structure_is_from": "the Materials Project"}, {"formula": "Mn2F5", "space_group": "P-1", "share_of_atoms": 0.438, "formation_energy_eV_per_atom": -2.855, "structure_is_from": "our own calculations"}], "energy_above_that_mixture_meV_per_atom": -80}, "measured": ["Measured: density 3.66 g/cm³ (triclinic, distorted rhombohedral, powder, X-ray diffraction).", "Measured on MnF3 (C2/c): formation enthalpy -1071.1 kJ/mol (298 K).", "Measured on MnF3 (C2/c): formation enthalpy -1071 kJ/mol (298.15 K).", "Measured on MnF3 (C2/c): volume 12.55 Å³/atom (diffraction)."], "structure": {"cell": {"a": 5.145, "b": 5.341, "c": 7.57, "alpha": 89.69, "beta": 87.96, "gamma": 89.31}, "sites": [["Mn", "1a", 0, 0, 0], ["Mn", "1b", 0, 0, 0.5], ["Mn", "1e", 0.5, 0.5, 0], ["Mn", "1h", 0.5, 0.5, 0.5], ["F", "2i", 0.0953, 0.0168, 0.2665], ["F", "2i", 0.1845, 0.2884, 0.9551], ["F", "2i", 0.2059, 0.3135, 0.5476], ["F", "2i", 0.3017, 0.807, 0.9495], ["F", "2i", 0.309, 0.7956, 0.5465], ["F", "2i", 0.4047, 0.5213, 0.2332]], "relaxed_in": "r²SCAN+U (U = 1.7 eV on Mn)", "before_relaxation": {"source": "a calculated one from the Materials Project", "space_group": "P2_1/m", "cell": {"a": 5.418, "b": 7.803, "c": 5.419, "beta": 90.01}, "sites": [["Mn", "2a", 0, 0, 0], ["Mn", "2d", 0.5, 0, 0.5], ["F", "2e", 0.013, 0.25, 0.0007], ["F", "2e", 0.486, 0.25, 0.5036], ["F", "4f", 0.2062, 0.5064, 0.3086], ["F", "4f", 0.3089, 0.5078, 0.7933]]}}, "notes_on_the_results": {"notes": ["The crystal's relaxation moved far from the starting structure.", "The crystal's relaxation began in space group P2_1/m with 16 atoms in the primitive cell, and didn't keep that symmetry.", "Through its 6 F, each Mn shares corners with 6 Mn (Mn–F–Mn 147 to 150°).", "Another structure of this formula, a measured one (COD 2310706) in space group C2/c, lies 2 meV per atom below the crystal, which counts as a tie, and its volume is about 3% smaller.", "The gap depends on the magnetic order: on the k-points of the final runs in r²SCAN+U, an order with opposed spins at +13.8 meV per Mn has a gap about 1.0 eV wider than the given order's.", "Occupations of the d shells' natural orbitals, out of 1 for each spin, with U = 1.7 eV on Mn: Mn4, majority 0.99 × 3, 0.95, 0.39 and minority 0.20, 0.11, 0.08, 0.06, 0.05; Mn3, majority 1.00, 0.99 × 2, 0.96, 0.39 and minority 0.19, 0.12, 0.08, 0.07, 0.05; Mn2, majority 0.99 × 3, 0.96, 0.39 and minority 0.19, 0.12, 0.08, 0.07, 0.05; Mn1, majority 0.99 × 3, 0.95, 0.39 and minority 0.20, 0.11, 0.08, 0.06, 0.05.", "The electrons with a U may settle in several states, and this is the lowest that a search found in this cell. The orbitals with a U have less symmetry than the starting structure, and the atoms were free to follow.", "The band gap is direct, at a point near k = (0.5, 0.5, 0.36). Both edges of the gap belong to the majority spin. Here k is in the reciprocal axes of the conventional cell."]}, "run_times": {"relaxation_and_ground_state": ["The learned potential PET-OMat, first guess at the structure, which DFT may not use (16 atoms): 9 s on 4 vCPUs (AMD EPYC).", "r²SCAN+U single point, 4 runs (16 atoms, spin-polarised): from 9 s (24 k-points, light settings) to 15 s (36 k-points) on 4 vCPUs (AMD EPYC), summing to 50 s.", "r²SCAN+U single point, 88 runs (spin-polarised): from 7 s (16 atoms, 60 k-points, light settings) to 85 s (64 atoms, 48 k-points) on 16 vCPUs, summing to 24 min.", "r²SCAN+U search for the lowest filling of the orbitals, 3 runs (16 atoms, 12 k-points, spin-polarised, light settings): 10 to 20 s each on 4 vCPUs (AMD EPYC), summing to 46 s.", "r²SCAN+U relaxation, 23 runs (spin-polarised): from 18 s (16 atoms, 192 k-points, 2 steps) to 3.0 min (32 atoms, 100 k-points, 15 steps) on 16 vCPUs (AMD EPYC), summing to 22 min.", "r²SCAN+U single point with band energies, 3 runs (16 atoms, 192 k-points, spin-polarised): from 17 s (bands at 15 k-points) to 37 s (bands at 321 k-points) on 16 vCPUs (AMD EPYC), summing to 79 s.", "Together these used 13 vCPU-hours."]}}